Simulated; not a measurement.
{"formula": "DyNiSb", "space_group": "F-43m", "property": "shifts of the vibrations at Γ with pressure", "method": {"name": "harmonic modes at Γ, from force constants by perturbation theory in r²SCAN, in cells with 2% less and more volume, with the shape and atoms relaxed", "program": "Our DFT code, with our own scripts for the modes and their slopes", "known_error": "In our tests on 14 insulators without moments, half of 62 measured slopes, all under 10 cm⁻¹ per GPa, were met within 0.4, and nine in ten within 1.1."}, "notes": ["A Grüneisen parameter is −d ln ν/d ln V, and a slope is that times the frequency over the bulk modulus, both at zero pressure and 0 K.", "In our tests, two codes' Grüneisen parameters differed by up to 0.15 for lines above 170 cm⁻¹, and mostly by up to 0.4 for those from 90 to 150, and none under 90 was compared. For a line near 90 cm⁻¹ that pressure softens fast, they were −5.9 and −4.4.", "Polar modes are taken at their transverse frequencies.", "Our tests of these vibrations against measurement had no crystal with a partly filled 4f shell in the core.", "The values leave out spin–orbit coupling.", "The remaining notes are on the crystal's structure and ground state.", "Dy is calculated as trivalent, with its 4f electrons held in the core, so their moment and levels are left out. Its PAW file is pslibrary's, regenerated with an added f projector that was set by agreement with VASP.", "The ground state's values with spin–orbit coupling are our DFT code's without it, plus the changes that VASP finds in r²SCAN, since our DFT code can't add it with our PAW files that hold 4f electrons in the core."], "caution": "The crystal's structure or ground state is in some doubt; see the notes after the results.", "values": {"highest_mode_slope_cm-1_per_GPa": 3.6, "highest_mode_gruneisen_parameter": 2.1, "least_gruneisen_parameter_of_modes_from_50_cm-1": 1.7, "modes": [{"frequency_cm-1": 162, "symmetry": "T2", "allowed_in": "Raman and infrared", "gruneisen_parameter": 1.7, "slope_cm-1_per_GPa": 2.8, "kinetic_energy_and_motion": "Sb 63%, Dy 35%"}, {"frequency_cm-1": 174, "symmetry": "T2", "allowed_in": "Raman and infrared", "gruneisen_parameter": 2.1, "slope_cm-1_per_GPa": 3.6, "kinetic_energy_and_motion": "Ni 80%, Dy 18%; stretches Ni–Sb"}], "bulk_modulus_GPa": 101}, "structure": {"cell": {"a": 6.309}, "sites": [["Dy", "4a", 0, 0, 0], ["Ni", "4c", 0.25, 0.25, 0.25], ["Sb", "4b", 0.5, 0.5, 0.5]], "relaxed_in": "r²SCAN", "starting_structure": "a measured one from the Crystallography Open Database"}, "ground_state": {"method": "r²SCAN", "program": "our DFT code", "energy_above_hull_meV_per_atom": 0, "magnetic_order_without_4f_moments": "none"}, "notes_on_the_results": {"notes": ["A separate calculation of its harmonic spectrum, by frozen waves, found no imaginary mode at its own wavevectors.", "The remaining notes are on the crystal's structure and ground state.", "Learned potentials relaxed some other structures of this formula and put them higher, and DFT didn't calculate them, so one may still be lower.", "Without spin–orbit coupling, a narrow gap in r²SCAN of a compound of Sb, Te, Hg or Tl can be too wide as well as too narrow."]}, "run_times": {"this_property": ["Our DFT code, r²SCAN relaxation in a fixed cell, 3 runs (3 atoms, 9×9×9 k-mesh, 1 step): 7 to 9 s each on 4 vCPUs (AMD EPYC), summing to 25 s.", "Our DFT code, r²SCAN DFPT Γ-point phonons with their ground state, 3 runs (3 atoms, 7×7×7 k-mesh): 82 to 97 s each on 4 vCPUs (Intel Xeon), summing to 4.5 min.", "Together these used 20 vCPU-minutes."]}}